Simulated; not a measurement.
{"step": "ZrBr* → Zr* + Br*", "face": "D0₂₃-ZrAl₃(110)", "about": "Part of a network of reactions for the thermal atomic layer deposition of ZrAl3 on itself. The slab was cut from the crystal at rev-vdW-DF2's lattice (a = 4.007, c = 17.296 Å), and is 8.6 Å thick, with its lowest 57% of atoms held and Al outermost. In rev-vdW-DF2 it had the lowest surface energy of 26 endings of 5 low-index faces that aren't polar, each in its smallest cell, at chemical potentials midway between those of the film's equilibria with its two neighbouring solids. In rev-vdW-DF2's tests of this slab with Cl, CO and an adatom, a finer k-mesh than the energies' moved an energy of adsorption by up to 0.03 eV (1.9%), a wider cell (where the site was the same) by 0.01 eV (0.7%), and more held layers by 0.05 eV (3.6%), where the percentages are of those energies' mean size. The film is taken to be this form of the crystal, though it may grow in another, or be amorphous.", "method": "Plane-wave PAW DFT in our DFT code. rev-vdW-DF2 made the structures and vibrations, from starts that learned potentials proposed, and r²SCAN+rVV10, optB88-vdW and RPBE are single points on those structures. optB88-vdW is close kin to rev-vdW-DF2, so their agreement shows little, and RPBE has no dispersion, so it binds large fragments too weakly. A star marks what is adsorbed. Each fragment is alone in its cell on a clean face, where a film that grows is crowded and rough. Energies are electronic, with no zero-point energy unless they say so. The slab is Al66Zr18, with its lowest 48 atoms held, in a cell of 1.47 nm² by 25 Å, with a dipole correction. Its k-mesh is 2×2 shifted for structures and 3×3 shifted for energies, which are extrapolated from a Gaussian smearing of 0.2 eV. Each energy had a search for lower electronic states. rev-vdW-DF2's also tested for a magnet, and the other methods have spin only where it found one. Wavenumbers are with the slab held still, so by the reduced mass the stretch of a bond to one of its atoms is too low, by up to about half where that atom is much the lighter. Reactants and products are each at their lowest found, and apart, from runs that aren't among those timed here. Atoms count as bonded within 1.22 times the sum of their covalent radii plus 0.1 Å, and hollows of different stacking aren't told apart.", "search": "The learned potential PET-MAD began 18 scans and 40 guesses with the bonds half made, and refined the lowest, which it also tried at 24 other places. Another learned potential climbed from 32 copies of the lowest tops. DFT tried 4 of the lowest paths, and a lower one may exist. Moves between sites and conformers are taken to be faster than the step. One calculator jumped between all these structures, which is the likely cause of any warning on its trajectory's energy.", "known_errors": ["Against 15 barriers of small molecules on Ru, Rh, Ir and NiAl, derived from measurements (three are those of functionals that match molecular beams, one of them RPBE), the mean absolute error was 0.41 eV (46% of the mean size) in rev-vdW-DF2, 0.50 (55%) in r²SCAN+rVV10, 0.35 (39%) in optB88-vdW and 0.16 (18%) in RPBE. On average rev-vdW-DF2 put the 7 from the gas 0.56 eV (77%) too low, the 5 splittings on the surface 0.29 eV (31%) too low and the 3 recombinations 0.28 eV (22%) too high. In rev-vdW-DF2, 29 differences between them of over 0.2 eV (0.87 on average) were 58% off, and 86% had the right sign. So rev-vdW-DF2 missed our pass mark (0.2 eV and 25%, with differences under 50% off and 85% right in sign). RPBE met it. Trends between faces are barely tested. No measured case had a halogen, a precursor or a large ligand, or was on Mo or a silicide.", "In all 26 whole reactions that were checked against tabulated enthalpies (of metal halides, carbonyls and RuO₄), all four methods put the way from the gaseous precursor to the film too far uphill, by a mean 1.6 to 1.9 eV a molecule (47% to 57% of the mean size). Their spread doesn't show this error, and how it's shared among the steps is unknown.", "A random 162 steps were searched again on PET-MAD alone, about three times as hard and from another seed. In rev-vdW-DF2 its top was over 0.1 eV lower (about 14% of a typical barrier) in 24, and that much higher in 11. Only 10 of the lower ones were converged saddles that lead to the products, and those were at most 0.5 eV lower.", "As a test of the program alone, VASP made r²SCAN+rVV10 single points on the same structures for 1099 steps of smaller fragments without spin. Its barriers differed from our DFT code's by a mean 0.004 eV (0.6% of their mean size), and by at most 0.03."], "outcome": "The top is a saddle that was converged on DFT's forces, with a negative curvature along its mode. DFT relaxations from its two sides gave the structures before and after it. Those could stop at 0.05 eV/Å, so either may be a shelf and no true minimum.", "top_above_the_reactants_eV": {"rev-vdW-DF2": 1.14, "r²SCAN+rVV10": 1.23, "optB88-vdW": 1.13, "RPBE": 1.19, "range": "0.10 eV, 9% of their mean size (0.10 eV without RPBE)"}, "reaction_energy_eV": {"rev-vdW-DF2": 0.72, "r²SCAN+rVV10": 0.74, "optB88-vdW": 0.75, "RPBE": 0.8, "range": "0.08 eV, 11% of their mean size (0.03 eV without RPBE)", "signs": "agree"}, "rates": {"about": "By transition-state theory, at kT/h over the highest in free energy of the top and the two sides, with no tunnelling, diffusion or count of equivalent paths. Where two fragments meet, a constant is per site, and is to be multiplied by both coverages. The adsorbate's atoms vibrate harmonically on a rigid slab, with imaginary modes and those under 50 cm⁻¹ raised to that, which understates the entropy of what is loosely bound.", "°C": [200, 300, 400], "forward": {"rev-vdW-DF2_zero_point_change_to_the_top_eV": -0.01, "rev-vdW-DF2_prefactor_over_the_top_at_300_°C_per_s": "2.2e+12", "log10_rate_constant_per_s": {"rev-vdW-DF2": [0.3, 2.4, 3.9], "r²SCAN+rVV10": [-0.6, 1.6, 3.2], "optB88-vdW": [0.4, 2.5, 4.0], "RPBE": [-0.3, 2.0, 3.5], "range": [1.0, 0.9, 0.8], "range_without_RPBE": [1.0, 0.9, 0.8]}}, "backward": {"rev-vdW-DF2_zero_point_change_to_the_top_eV": -0.01, "rev-vdW-DF2_prefactor_over_the_top_at_300_°C_per_s": "3.0e+12", "log10_rate_constant_per_s": {"rev-vdW-DF2": [8.1, 8.9, 9.4], "r²SCAN+rVV10": [7.3, 8.2, 8.9], "optB88-vdW": [8.5, 9.2, 9.7], "RPBE": [8.4, 9.1, 9.6], "range": [1.2, 1.0, 0.8], "range_without_RPBE": [1.2, 1.0, 0.8]}}}, "in_rev-vdW-DF2": {"apart": {"ZrBr*": "Zr to 5 Al", "Zr*": "Zr to 5 Al and 2 Zr", "Br*": "Br to 2 Al"}, "along_the_path": {"before": {"eV_against_the_top_on_the_structures_mesh": -1.14, "parting_Zr1–Br2_Å": 2.52, "bonded": "Zr to 5 Al"}, "top": {"eV_against_the_top_on_the_structures_mesh": 0.0, "parting_Zr1–Br2_Å": 3.7, "bonded": "Zr to 5 Al and 1 Zr; Br to 1 Al"}, "after": {"eV_against_the_top_on_the_structures_mesh": -0.4, "parting_Zr1–Br2_Å": 6.2, "bonded": "Zr to 5 Al and 1 Zr; Br to 2 Al"}}, "at_the_top": {"bonds_to_the_slab_Å": {"Zr1–Al(s)": [2.69, 2.77, 2.83, 2.86, 2.92], "Zr1–Zr(s)": [3.75], "Br2–Al(s)": [2.52]}, "bader_charge_e": -0.11, "bader_charges_e": {"Zr1": 0.67, "Br2": -0.78}, "work_function_eV": {"clean": 4.21, "with_it": 4.2}, "d_band_centre_of_the_bonded_atoms_when_clean_eV": 1.24, "largest_move_of_a_slab_atom_Å": 0.41, "wavenumbers_cm-1": "42i 28 92 124 145 176", "structure_Å": "Zr1 0.00 0.00 1.16; Br2 1.27 3.23 2.44; Zr(s) 1.79 1.96 -1.50; Al(s) -0.11 -0.12 -1.53; Al(s) -2.61 0.38 0.12; Al(s) -0.70 2.43 0.02; Al(s) 0.44 -2.58 -0.14; Al(s) 2.43 -0.60 -0.22; Al(s) 1.33 4.39 0.20"}}, "run_times": ["a search for a fragment's poses with the learned potential PET-MAD (86 atoms): 149 s on 16 vCPUs (AMD EPYC).", "a search for a step's saddles with the learned potential PET-MAD (86 atoms): 1,604 s on 16 vCPUs (Intel Xeon).", "rev-vdW-DF2 search for a saddle and its ends in our DFT code, with the learned potential PET-MAD choosing the steps, 2 runs (86 atoms): 380 to 1,469 s each on 16 vCPUs (AMD EPYC, Intel Xeon).", "rev-vdW-DF2 relaxation of a slab in our DFT code (84 atoms): 34 s on 16 vCPUs (Intel Xeon).", "rev-vdW-DF2 single point on a slab in our DFT code, with a search for lower electronic states, 3 runs (84 to 86 atoms): 63 to 346 s each on 16 vCPUs (AMD EPYC, Intel Xeon).", "r²SCAN+rVV10 single point on a slab in our DFT code, with a search for lower electronic states, 2 runs (84 to 86 atoms): 93 to 99 s each on 16 vCPUs (AMD EPYC).", "optB88-vdW single point on a slab in our DFT code, with a search for lower electronic states, 2 runs (84 to 86 atoms): 30 to 56 s each on 16 vCPUs (AMD EPYC).", "RPBE single point on a slab in our DFT code, with a search for lower electronic states, 2 runs (84 to 86 atoms): 28 to 31 s each on 16 vCPUs (AMD EPYC).", "searches for saddles and their ends with a learned potential, and not DFT (86 atoms): 16 s on one shared H100.", "rev-vdW-DF2 force constants of an adsorbate by finite differences in our DFT code (86 atoms): 335 s on 16 vCPUs (Intel Xeon)."]}